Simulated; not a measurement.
{"material": "amorphous SiO₂/largely crystalline HfO₂ with an oxide layer of 75% Ho and 25% Ti", "family": "dipole layers between amorphous silica and largely crystalline hafnia", "design": {"dopant": "Ti", "codopant": "Ho", "share": 75}, "added_cations_1e14_per_cm2": {"Ho": 5.44, "Ti": 1.81}, "method": "Learned potentials made this structure. NEP89 quenched the two films, and PET-MAD relaxed them, and then, with every mass set to 25 u, melted the middle of the stack at 5000 K, held it at 3200 K for 4.5 ps, cooled it to 1400 K in 9 ps and then to 100 K, and relaxed it. r²SCAN in our DFT code at 500 eV (PAW, Γ point, dipole correction) then relaxed it for up to 12 steps, towards 0.12 eV/Å. Atoms tagged 0 stayed where the potentials put them, and those tagged 2 moved as one body. The undoped stacks' and crystalline oxides' values were calculated beforehand in our DFT code, with the same PAW files. A threshold shift is the vacuum step of a blank, which is the same stack with a layer of HfO₂, less this stack's. The learned potential is poor for open 4f shells, so it melted Y in place of Ho, and only the DFT relaxation tells the two apart. There Ho is trivalent, with its 4f electrons held in the core, so their levels are left out of the gap.", "check_against_measurements": "This method missed its check: for six elements, differences between mean shifts were 0.32 V off, where 0.25 was allowed and predicting no change gives 0.44. That supports a large change's direction, and not its size. The other quantities are unchecked. No measured shift was compared for Ho. Measured with Ti alone, in other stacks: about +0.25 V for 1 nm of its oxide (Maeng et al., Applied Physics Letters 96, 082905, 2010).", "limits": "There is no silicon channel, gate metal or fixed charge, and the layer was put at the interface by hand. The potentials have no explicit long-range electrostatics. PET-MAD's energies favour large dipoles more than r²SCAN's do, so it probably exaggerates differences between layers. The slab's free faces can set its gap. The melt's height is fixed by an assumed volume for each oxide, which the added thickness mostly repeats.", "note": "This is one small glass. Its step scatters from glass to glass by 0.6 to 1.2 V, depending on the layer, so only the mean of many is a prediction. A state's shares are as our DFT code divides it among the atoms, and another division would give other shares.", "caution": "Some of these results are doubtful; see the notes after them.", "zero_of_the_shifts": "The blank only adds HfO₂ to HfO₂, which should shift nothing, yet its vacuum step lies 0.26 ± 0.05 V from that of the stack with no layer, for an unknown cause. So the zero of these shifts is unsure by about that much, and those from the blank were mostly more negative than the measured ones. This layer's mean shift is negative from the blank and positive from the stack with no layer, so the calculation doesn't show which way it moves a threshold.", "threshold_shift_of_all_cells_V": {"mean": -0.199, "standard_error": 0.074, "cells": 127, "mean_from_the_stack_with_no_layer": 0.061}, "r2SCAN": {"vacuum_step_hafnia_less_silica_eV": -1.0, "slab_gap_eV": 3.152, "highest_filled_state_shares": {"Si": 0.02, "O": 0.95, "Hf": 0.0, "Ti": 0.0, "Ho": 0.03}, "lowest_empty_state_shares": {"Si": 0.02, "O": 0.19, "Hf": 0.0, "Ti": 0.78, "Ho": 0.01}, "threshold_shift_V": -0.267, "largest_force_left_eV_per_angstrom": 0.094, "dopants": {"Ho": {"effective_coordination_number": 4.69, "oxygen_bond_angstrom": 2.209, "share_of_its_oxygens_on_Si": 0.52, "share_of_its_oxygens_on_Hf": 0.48}, "Ti": {"effective_coordination_number": 4.94, "oxygen_bond_angstrom": 1.904, "share_of_its_oxygens_on_Si": 0.45, "share_of_its_oxygens_on_Hf": 0.36}}, "Si_O_Si_bridges": 40, "oxygens_on_one_Si": 16, "O_O_bonds": 0}, "structure_from_the_learned_potentials": {"cell_angstrom": [10.5, 10.5, 29.0], "elements": "Si O Si O O O O O O Si O O Si O O O Si O O O Si O O O Si O O O O O Si O Si Si Si Si Si Si O O O O O Si Si O O O Si O O Si O Si Si O O Si O Si O O O O Si O O O O O Si O O O O Hf O O O O Hf O O Hf O Hf Hf O O O O O Hf O Hf O Hf O Hf Hf Hf O Hf O Hf O Hf O Hf O O Hf O O Hf O Hf O O O O O O Hf Hf Hf Hf O O O O Hf O O O O O O O O O Hf O O O O Ti O O Ho Ho O O O Ho Ho O Ti Ho O O Ho O O O", "tags": "110101100111101110000000111110101111000111001001001010011001101110010001122221121222121211112112111212122211222112112211121112211222222211112212111111111111111111111", "positions_angstrom": [[8.854, 9.622, 14.131], [10.291, 2.232, 14.867], [9.562, 9.841, 6.436], [8.21, 4.126, 11.586], [8.583, 8.67, 5.828], [9.448, 1.677, 12.113], [8.282, 0.228, 17.869], [3.155, 3.699, 7.992], [9.185, 4.072, 5.732], [3.878, 5.855, 12.822], [3.124, 8.787, 10.378], [1.777, 4.023, 15.674], [7.888, 7.827, 9.641], [2.905, 9.26, 7.724], [3.204, 0.758, 9.539], [5.742, 3.44, 9.862], [2.535, 9.773, 9.245], [1.441, 1.63, 7.427], [7.373, 2.01, 5.911], [2.531, 6.176, 7.441], [7.741, 3.559, 6.362], [5.068, 5.57, 7.721], [2.299, 7.861, 5.501], [6.284, 1.317, 8.182], [2.425, 1.751, 10.55], [1.342, 2.712, 9.716], [0.008, 5.291, 11.441], [4.837, 4.712, 12.14], [6.76, 7.826, 10.884], [8.574, 0.166, 7.453], [7.27, 7.791, 12.424], [7.752, 3.458, 8.018], [3.586, 8.723, 11.952], [6.85, 2.579, 9.065], [4.48, 4.005, 10.732], [8.087, 2.496, 11.766], [7.122, 0.737, 6.926], [2.515, 6.272, 5.824], [0.587, 4.054, 7.447], [1.251, 3.139, 12.78], [3.541, 2.754, 11.139], [3.707, 5.197, 9.89], [2.121, 0.061, 5.523], [1.067, 1.28, 5.858], [0.237, 3.735, 15.244], [4.037, 5.784, 5.347], [10.129, 0.573, 5.524], [8.554, 6.31, 9.894], [3.575, 5.255, 8.276], [0.416, 9.106, 6.948], [6.858, 2.047, 12.677], [7.108, 8.424, 6.527], [2.048, 0.94, 14.408], [5.492, 5.781, 6.161], [1.964, 9.177, 6.398], [8.442, 6.612, 12.515], [8.86, 9.025, 10.005], [1.657, 3.068, 8.163], [7.347, 8.009, 8.087], [0.914, 4.698, 12.644], [10.429, 4.834, 13.998], [6.373, 9.893, 6.368], [4.204, 7.21, 12.066], [2.291, 5.5, 12.702], [8.91, 5.566, 11.302], [0.985, 2.749, 5.149], [1.237, 5.369, 5.276], [7.895, 1.948, 10.169], [6.233, 7.219, 5.895], [6.572, 4.59, 5.835], [0.334, 4.105, 5.846], [4.749, 9.807, 12.28], [1.011, 10.469, 19.226], [2.329, 8.276, 22.03], [0.566, 3.343, 23.846], [4.078, 7.163, 22.317], [5.824, 5.756, 21.832], [8.954, 6.906, 17.477], [4.048, 6.541, 20.116], [7.582, 0.536, 23.782], [4.643, 9.661, 16.915], [4.074, 3.347, 23.844], [0.573, 0.534, 23.788], [4.072, 1.912, 22.319], [2.416, 8.797, 13.05], [0.578, 7.16, 22.324], [9.536, 0.436, 19.512], [7.57, 3.346, 23.842], [5.522, 3.935, 19.033], [6.976, 5.273, 15.69], [7.771, 1.878, 20.141], [9.418, 8.85, 19.066], [9.321, 4.495, 23.419], [0.092, 4.995, 19.48], [5.931, 1.857, 19.183], [2.317, 0.499, 21.834], [9.241, 6.636, 19.462], [2.114, 6.627, 17.896], [8.534, 8.911, 17.09], [2.32, 4.495, 23.419], [1.134, 8.695, 18.317], [5.822, 3.027, 22.024], [9.359, 3.503, 19.753], [4.071, 5.786, 23.785], [0.568, 1.909, 22.317], [4.085, 8.595, 23.846], [5.917, 5.828, 19.683], [9.648, 2.216, 18.279], [5.823, 4.496, 23.413], [7.578, 8.595, 23.843], [5.829, 8.279, 22.022], [2.164, 5.656, 19.674], [0.382, 2.08, 20.308], [9.321, 5.755, 21.838], [2.319, 1.842, 19.407], [3.993, 7.714, 16.037], [9.331, 9.748, 23.415], [9.332, 8.277, 22.03], [4.153, 1.82, 20.192], [7.967, 4.87, 19.365], [0.044, 9.221, 16.732], [0.583, 8.592, 23.851], [6.623, 2.57, 17.251], [5.761, 6.927, 15.514], [2.677, 6.004, 16.035], [7.574, 1.911, 22.313], [5.831, 9.745, 23.414], [5.436, 0.119, 18.415], [0.727, 7.308, 20.066], [5.826, 0.503, 21.832], [7.569, 5.788, 23.791], [7.578, 7.162, 22.318], [4.075, 0.536, 23.787], [2.319, 3.023, 22.034], [9.327, 0.502, 21.827], [2.314, 5.751, 21.836], [2.433, 3.807, 19.191], [7.89, 9.314, 12.806], [7.426, 7.169, 20.199], [2.663, 9.37, 17.253], [0.572, 5.784, 23.796], [2.33, 9.745, 23.419], [6.468, 8.602, 16.508], [9.32, 3.03, 22.025], [8.014, 0.202, 15.008], [4.748, 0.455, 15.418], [0.741, 1.394, 13.256], [9.607, 4.164, 16.309], [6.332, 7.536, 13.705], [9.855, 0.34, 10.236], [1.621, 9.148, 14.939], [1.485, 0.903, 11.572], [0.961, 9.969, 9.358], [1.175, 6.918, 15.308], [8.574, 1.939, 16.423], [3.278, 2.247, 15.748], [10.341, 10.081, 13.743], [5.911, 4.338, 17.118], [9.104, 6.094, 15.386], [4.321, 4.169, 16.39], [8.84, 8.257, 15.027], [6.039, 0.278, 13.558], [5.724, 6.166, 17.698], [2.88, 1.524, 17.595], [4.161, 5.858, 14.426]]}, "structure_after_r2SCAN": {"cell_angstrom": [10.5, 10.5, 29.0], "elements": "Si O Si O O O O O O Si O O Si O O O Si O O O Si O O O Si O O O O O Si O Si Si Si Si Si Si O O O O O Si Si O O O Si O O Si O Si Si O O Si O Si O O O O Si O O O O O Si O O O O Hf O O O O Hf O O Hf O Hf Hf O O O O O Hf O Hf O Hf O Hf Hf Hf O Hf O Hf O Hf O Hf O O Hf O O Hf O Hf O O O O O O Hf Hf Hf Hf O O O O Hf O O O O O O O O O Hf O O O O Ti O O Ho Ho O O O Ho Ho O Ti Ho O O Ho O O O", "tags": "110101100111101110000000111110101111000111001001001010011001101110010001122221121222121211112112111212122211222112112211121112211222222211112212111111111111111111111", "positions_angstrom": [[9.085, 9.942, 13.916], [10.395, 2.616, 14.774], [9.562, 9.841, 6.436], [8.273, 4.263, 11.64], [8.583, 8.67, 5.828], [9.536, 1.881, 12.128], [8.334, 0.723, 17.619], [3.155, 3.699, 7.992], [9.185, 4.072, 5.732], [3.982, 6.114, 12.681], [3.194, 8.919, 10.309], [1.873, 4.414, 15.555], [7.954, 7.871, 9.581], [2.905, 9.26, 7.724], [3.24, 0.874, 9.472], [5.775, 3.489, 9.857], [2.561, 9.889, 9.201], [1.441, 1.63, 7.427], [7.373, 2.01, 5.911], [2.531, 6.176, 7.441], [7.741, 3.559, 6.362], [5.068, 5.57, 7.721], [2.299, 7.861, 5.501], [6.284, 1.317, 8.182], [2.485, 1.848, 10.521], [1.384, 2.8, 9.726], [0.037, 5.557, 11.351], [4.864, 4.842, 12.12], [6.854, 8.079, 10.808], [8.574, 0.166, 7.453], [7.432, 8.132, 12.307], [7.752, 3.458, 8.018], [3.796, 8.932, 11.821], [6.864, 2.579, 9.072], [4.526, 4.074, 10.731], [8.146, 2.631, 11.769], [7.122, 0.737, 6.926], [2.515, 6.272, 5.824], [0.587, 4.054, 7.447], [1.341, 3.448, 12.622], [3.612, 2.814, 11.154], [3.707, 5.231, 9.887], [2.121, 0.061, 5.523], [1.067, 1.28, 5.858], [0.33, 4.123, 15.165], [4.037, 5.784, 5.347], [10.129, 0.573, 5.524], [8.468, 6.321, 9.872], [3.575, 5.255, 8.276], [0.416, 9.106, 6.948], [6.948, 2.193, 12.731], [7.108, 8.424, 6.527], [2.155, 1.307, 14.344], [5.492, 5.781, 6.161], [1.964, 9.177, 6.398], [8.449, 6.817, 12.488], [9.07, 8.948, 9.881], [1.657, 3.068, 8.163], [7.347, 8.009, 8.087], [1.002, 5.01, 12.526], [10.538, 5.171, 13.88], [6.373, 9.893, 6.368], [4.426, 7.408, 11.882], [2.379, 5.819, 12.564], [8.918, 5.708, 11.298], [0.985, 2.749, 5.149], [1.237, 5.369, 5.276], [7.915, 2.013, 10.212], [6.233, 7.219, 5.895], [6.572, 4.59, 5.835], [0.334, 4.105, 5.846], [4.935, 10.06, 12.038], [1.084, 11.055, 18.95], [2.411, 8.973, 21.72], [0.648, 4.04, 23.535], [4.16, 7.86, 22.006], [5.905, 6.453, 21.521], [9.029, 7.404, 17.218], [4.136, 7.158, 19.802], [7.664, 1.233, 23.472], [4.738, 10.156, 16.767], [4.156, 4.044, 23.533], [0.654, 1.231, 23.477], [4.153, 2.609, 22.008], [2.711, 9.037, 12.99], [0.66, 7.857, 22.013], [9.613, 0.999, 19.24], [7.651, 4.043, 23.531], [5.644, 4.494, 18.779], [7.054, 5.763, 15.442], [7.867, 2.501, 19.835], [9.527, 9.392, 18.78], [9.402, 5.192, 23.108], [0.181, 5.572, 19.222], [5.998, 2.393, 18.953], [2.398, 1.196, 21.523], [9.318, 7.204, 19.211], [2.195, 7.183, 17.643], [8.642, 9.412, 16.805], [2.401, 5.192, 23.108], [1.206, 9.251, 18.092], [5.903, 3.724, 21.713], [9.447, 4.062, 19.359], [4.152, 6.483, 23.474], [0.649, 2.606, 22.006], [4.166, 9.292, 23.535], [6.0, 6.413, 19.39], [9.752, 2.681, 17.95], [5.904, 5.193, 23.102], [7.659, 9.292, 23.532], [5.91, 8.976, 21.711], [2.251, 6.226, 19.402], [0.46, 2.71, 19.994], [9.402, 6.452, 21.527], [2.399, 2.424, 19.109], [4.035, 8.213, 15.803], [9.412, 10.445, 23.104], [9.413, 8.974, 21.719], [4.214, 2.454, 19.91], [8.051, 5.458, 19.091], [0.16, 9.702, 16.455], [0.664, 9.289, 23.54], [6.693, 3.041, 17.008], [5.819, 7.425, 15.355], [2.757, 6.431, 15.844], [7.655, 2.608, 22.002], [5.912, 10.442, 23.103], [5.525, 0.622, 18.251], [0.821, 7.9, 19.794], [5.907, 1.2, 21.521], [7.65, 6.485, 23.48], [7.659, 7.859, 22.007], [4.156, 1.233, 23.476], [2.401, 3.72, 21.723], [9.408, 1.199, 21.516], [2.396, 6.448, 21.525], [2.515, 4.39, 18.85], [8.229, 9.626, 12.514], [7.491, 7.787, 19.882], [2.757, 9.892, 17.045], [0.654, 6.481, 23.485], [2.411, 10.442, 23.108], [6.539, 9.122, 16.291], [9.402, 3.727, 21.714], [8.248, 0.484, 14.843], [4.867, 0.876, 15.22], [0.844, 1.742, 13.191], [9.667, 4.591, 16.175], [6.455, 8.216, 13.586], [9.934, 0.227, 10.51], [1.858, 9.525, 14.815], [1.573, 1.037, 11.586], [0.996, 10.117, 9.376], [1.274, 7.31, 15.089], [8.595, 2.345, 16.172], [3.456, 2.689, 15.484], [10.582, 10.352, 13.54], [6.009, 4.808, 16.87], [9.173, 6.478, 15.179], [4.423, 4.599, 16.172], [8.976, 8.593, 14.799], [6.144, 0.372, 13.488], [5.772, 6.691, 17.402], [3.096, 2.028, 17.356], [4.274, 6.285, 14.269]]}, "notes_on_the_results": {"known_limit": "Where our DFT code holds a lanthanide's 4f shell in the core, it uses pslibrary's PAW files with an added f projector. That projector was set by agreement with VASP, so a repeat in VASP isn't wholly independent. "}, "run_times": ["melt and quench of 2 cells with the learned potential PET-MAD, 64 runs (165 atoms): 2,099 to 6,058 s each on 4 vCPUs (AMD EPYC, Intel Xeon).", "r²SCAN relaxation in our DFT code, 128 runs (165 atoms): 140 to 911 s each on 16 vCPUs (AMD EPYC, Intel Xeon).", "HSE06 single point in our DFT code, 4 runs (165 atoms): 481 to 736 s each on 16 vCPUs (AMD EPYC)."]}